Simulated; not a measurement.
{"formula": "Ag2HgGeS4", "space_group": "Pc", "property": "point defect", "of": {"defect": "La on Hg's site"}, "method": {"name": "HSE06 supercell at one k-point, with the atoms held where r²SCAN left them after a search in PBEsol, and corrected for its size", "program": "VASP 6.6.1, with our DFT code for the band gap and the permittivities, and pydefect 0.10.1 for the correction", "known_error": "Twenty donors' levels were 0.13 eV from measured ones on average, but the eight deeper than 0.1 eV were 0.3 off and the worst 1.2."}, "notes": ["Charges from +1 to −1 were calculated, in a supercell of 48 atoms whose images lie 9.6 Å apart. There, at one mean-value k-point, away from Γ, VASP relaxed nine defect structures with PBEsol, and then, with r²SCAN, the best at each charge that the defect held. A relaxation stops, often at its first step in the second functional, once it is predicted to gain under 4 meV more in the first or 8 meV in the second, and that gain is counted. One that runs out of steps may have up to 50 meV left. The size correction (after Kumagai and Oba) uses a static permittivity of 12.0 to 13.4 by axis.", "Only the nearest neighbours are listed, so longer bonds may be left out.", "A shallow level's depth isn't the hybrid's own, since the model takes its mass and permittivity from the study in r²SCAN.", "The remaining notes are on the crystal's structure and ground state.", "r²SCAN puts Cu's and Ag's filled d levels too high, so such a compound's gap is typically 0.6 to 1.1 eV too narrow, and can close."], "caution": "Some of these results are doubtful; see the notes after them.", "values": {"host_band_gap_eV": 1.54, "stable_charges": [1, 0], "transition_levels": [{"charges": "+1/0", "above_valence_band_eV": 1.52, "below_conduction_band_eV": 0.01, "kind": "shallow donor"}]}, "structure": {"cell": {"a": 6.661, "b": 6.928, "c": 10.405, "beta": 129.46}, "sites": [["Ag", "2a", 0, 0.1512, 0], ["Ag", "2a", 0.2283, 0.317, 0.7537], ["Hg", "2a", 0.7211, 0.3116, 0.2383], ["Ge", "2a", 0.491, 0.1822, 0.4975], ["S", "2a", 0.1596, 0.1835, 0.5001], ["S", "2a", 0.3676, 0.3322, 0.267], ["S", "2a", 0.6081, 0.1179, 0.9922], ["S", "2a", 0.8278, 0.3295, 0.7285]], "relaxed_in": "r²SCAN", "starting_structure": "a calculated one from the Materials Project"}, "ground_state": {"method": "r²SCAN", "program": "our DFT code", "energy_above_hull_meV_per_atom": 0, "magnetic_order": "none"}, "notes_on_the_results": {"notes": ["VASP then ran HSE06 on three of the defect's structures and on the perfect cell, with the atoms held. Those are the states that were stable in r²SCAN or might become so, and the hybrid hasn't tested any other charge. The valence-band top is the perfect cell's highest level, moved by r²SCAN's step from its k-point to the true top, and the gap of 1.5 eV is HSE06's by our DFT code. These values leave out spin–orbit coupling, which narrows the ground state's gap by 0.02 eV.", "As the Fermi level rises through the gap, the defect's charge goes from +1 to 0. (+1/0) is shallow: no deeper state of its electron was found, and a hydrogen-like model with a calculated band mass of 0.15 free-electron masses binds it by roughly 0.013 eV. No negative state was found to be stable in the gap (though the crossing (+1/−1) lies only 0.28 eV inside the conduction band).", "Counting from the valence-band top, the study from r²SCAN's energies, in the same gap, has (+1/0) shallow, about 0.013 eV from the conduction-band bottom by a hydrogen-like model.", "At a charge of +1, it has 4 S at 2.76 to 2.80 Å, where Hg had 4 S at 2.54 to 2.61 Å.", "In HSE06 some of the charge is in a band at a charge of 0, so that state is left out.", "Where La has a partly filled d or f shell, its levels are less sure, since its structures and spins are r²SCAN's, and a hybrid too can misplace such a shell. At a charge of −1 the extra electrons spread widely from each of the search's usual starting structures that settled in PBEsol, whose conduction band lies too low. So four distorted starting structures were relaxed again at a k-point where that band lies 0.45 eV higher. The lowest structure that kept those electrons localised was relaxed in r²SCAN at the usual k-point, and kept them there too.", "These further numbers aren't settled. A state at a charge of 0 isn't counted, since some of the charge is in a band. If it is counted, then by HSE06's own states, at +1, 0 and −1, (+1/0) lies 0.69 eV inside the conduction band. The energy of so spread an electron depends on the cell. At its one k-point, the perfect crystal's lowest empty level lies 0.89 eV above the conduction-band bottom, and the electron gains up to 0.12 eV by exchange with itself."]}, "run_times": {"this_property": ["Our DFT code, HSE06 single point with band energies (16 atoms, 54 k-points, bands at 1 k-point): 2.2 min on 32 vCPUs (AMD EPYC).", "Our DFT code, r²SCAN single point with band energies (16 atoms, 54 k-points, bands at 4 k-points): 20 s on 4 vCPUs (AMD EPYC 9R45).", "Our DFT code, r²SCAN DFPT Γ-point phonons, permittivity and Born charges with their ground state (16 atoms, 72 k-points, 294-point k-mesh for the density and further k-points of its own for the field's response): 9.4 min on 16 vCPUs (Intel Xeon).", "pydefect, finite-size charge corrections, 11 runs: 2 s each on 4 vCPUs (AMD EPYC), summing to 22 s.", "Its runs, timed or not, include those on the perfect crystal, and the semilocal search for the defect's structures."]}}